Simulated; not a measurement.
{"formula": "C13H9NOS", "space_group": "P2_1", "property": "electric field gradients and quadrupole couplings", "method": {"name": "r²SCAN+rVV10", "program": "dft", "known_error": "In our tests on 74 crystals, 83 quadrupole couplings of various elements lay typically 10% from the measured ones, and within 25% four times in five, though small ones can be far off."}, "notes": ["The gradients are for atoms at rest. Vzz is the tensor's principal value of largest size. A coupling is the size of eQVzz/h, for the isotope's tabulated quadrupole moment Q (Stone, IAEA, INDC(NDS)-0833, 2021). A site's number counts its element's sites in the structure's order.", "Our tests had no ²H, and no ¹⁴N in a molecule. Where water or a CH₃, NH₃ or NH₄ group turns, a measured coupling is an average, and can be far smaller.", "The remaining notes are on the crystal's structure and ground state.", "In a crystal of molecules, the gap in r²SCAN+rVV10 was typically 35 to 45% narrower than by G₀W₀ in our tests."], "caution": "Some of these results are doubtful; see the notes after them.", "structure": {"cell": {"a": 3.817, "b": 12.345, "c": 10.344, "beta": 94.8}, "sites": [["C", "2a", 0.0728, 0, 0.3268], ["C", "2a", 0.0813, 0.2023, 0.2856], ["C", "2a", 0.0732, 0.8086, 0.3718], ["C", "2a", 0.1057, 0.3973, 0.2584], ["C", "2a", 0.0985, 0.8881, 0.8595], ["C", "2a", 0.123, 0.6943, 0.8335], ["C", "2a", 0.1338, 0.2932, 0.7452], ["C", "2a", 0.1311, 0.4754, 0.7885], ["C", "2a", 0.1723, 0.9123, 0.4071], ["C", "2a", 0.1933, 0.3051, 0.329], ["C", "2a", 0.192, 0.109, 0.3674], ["C", "2a", 0.2111, 0.7878, 0.9056], ["C", "2a", 0.2532, 0.1825, 0.7875], ["H", "2a", 0.1354, 0.159, 0.8764], ["H", "2a", 0.1522, 0.7397, 0.4323], ["H", "2a", 0.1713, 0.9595, 0.9166], ["H", "2a", 0.1978, 0.4758, 0.2942], ["H", "2a", 0.1867, 0.1229, 0.7118], ["H", "2a", 0.3278, 0.93, 0.497], ["H", "2a", 0.3524, 0.3082, 0.4204], ["H", "2a", 0.3739, 0.7832, 0.9966], ["H", "2a", 0.5376, 0.1816, 0.8101], ["O", "2a", 0.3844, 0.1211, 0.4683], ["N", "2a", 0.2335, 0.3755, 0.8236], ["S", "2a", 0.2804, 0.5729, 0.9018]], "relaxed_in": "r²SCAN+rVV10", "starting_structure": "a measured one from the Crystallography Open Database"}, "values": {"sites": {"C1": {"Vzz_1e21_V_per_m2": 1.85, "asymmetry": 0.32}, "C2": {"Vzz_1e21_V_per_m2": 1.92, "asymmetry": 0.34}, "C3": {"Vzz_1e21_V_per_m2": 2.81, "asymmetry": 0.16}, "C4": {"Vzz_1e21_V_per_m2": 2.8, "asymmetry": 0.16}, "C5": {"Vzz_1e21_V_per_m2": 3.44, "asymmetry": 0.06}, "C6": {"Vzz_1e21_V_per_m2": -2.7, "asymmetry": 0.34}, "C7": {"Vzz_1e21_V_per_m2": 3.41, "asymmetry": 0.51}, "C8": {"Vzz_1e21_V_per_m2": -2.06, "asymmetry": 0.77}, "C9": {"Vzz_1e21_V_per_m2": 4.06, "asymmetry": 0.14}, "C10": {"Vzz_1e21_V_per_m2": 3.39, "asymmetry": 0.19}, "C11": {"Vzz_1e21_V_per_m2": 4.19, "asymmetry": 0.17}, "C12": {"Vzz_1e21_V_per_m2": 2.56, "asymmetry": 0.35}, "C13": {"Vzz_1e21_V_per_m2": 0.68, "asymmetry": 0.88}, "H1": {"Vzz_1e21_V_per_m2": 2.75, "asymmetry": 0.02, "isotope": "2H", "quadrupole_coupling_size_MHz": 0.19, "highest_NQR_line_MHz": 0.144}, "H2": {"Vzz_1e21_V_per_m2": 2.78, "asymmetry": 0.08, "isotope": "2H", "quadrupole_coupling_size_MHz": 0.192, "highest_NQR_line_MHz": 0.148}, "H3": {"Vzz_1e21_V_per_m2": 2.87, "asymmetry": 0.05, "isotope": "2H", "quadrupole_coupling_size_MHz": 0.198, "highest_NQR_line_MHz": 0.151}, "H4": {"Vzz_1e21_V_per_m2": 2.87, "asymmetry": 0.06, "isotope": "2H", "quadrupole_coupling_size_MHz": 0.198, "highest_NQR_line_MHz": 0.152}, "H5": {"Vzz_1e21_V_per_m2": 2.79, "asymmetry": 0.04, "isotope": "2H", "quadrupole_coupling_size_MHz": 0.193, "highest_NQR_line_MHz": 0.147}, "H6": {"Vzz_1e21_V_per_m2": 2.85, "asymmetry": 0.03, "isotope": "2H", "quadrupole_coupling_size_MHz": 0.197, "highest_NQR_line_MHz": 0.149}, "H7": {"Vzz_1e21_V_per_m2": 2.9, "asymmetry": 0.04, "isotope": "2H", "quadrupole_coupling_size_MHz": 0.201, "highest_NQR_line_MHz": 0.153}, "H8": {"Vzz_1e21_V_per_m2": 2.79, "asymmetry": 0.07, "isotope": "2H", "quadrupole_coupling_size_MHz": 0.193, "highest_NQR_line_MHz": 0.148}, "H9": {"Vzz_1e21_V_per_m2": 2.83, "asymmetry": 0.02, "isotope": "2H", "quadrupole_coupling_size_MHz": 0.196, "highest_NQR_line_MHz": 0.148}, "O": {"Vzz_1e21_V_per_m2": -16.9, "asymmetry": 0.05, "isotope": "17O", "quadrupole_coupling_size_MHz": 10.4, "highest_NQR_line_MHz": 3.13}, "N": {"Vzz_1e21_V_per_m2": -9.12, "asymmetry": 0.05, "Vzz_axis": "at 58° to its shortest bond (to C)", "isotope": "14N", "quadrupole_coupling_size_MHz": 4.51, "highest_NQR_line_MHz": 3.44}, "S": {"Vzz_1e21_V_per_m2": 17.8, "asymmetry": 0.98, "isotope": "33S", "quadrupole_coupling_size_MHz": 29.8, "highest_NQR_line_MHz": 17.1}}}, "ground_state": {"method": "r²SCAN+rVV10", "program": "dft", "energy_above_hull_meV_per_atom": 198, "magnetic_order": "none"}, "notes_on_the_results": {"notes": ["Among the atoms of N, Vzz lies along 2 different directions.", "By Löwdin's projections, N's p orbital along the axis of Vzz holds 1.61 electrons, and the two across it 1.16 each on average. These counts move charge from anions to cations, so they compare only between sites with like neighbours, and to about 0.03 electron. In our tests such counts followed large changes of a gradient, but not always those of about 10%.", "Where the asymmetry is near 1, Vzz's sign and axis say little."]}, "run_times": {"this_property": ["r²SCAN+rVV10 single point with electric field gradients (50 atoms, 80 k-points): 20 s on 16 vCPUs (Intel Xeon).", "r²SCAN+rVV10 single point (50 atoms, 80 k-points): 31 s on 16 vCPUs (Intel Xeon).", "Together these used 14 vCPU-minutes."]}}